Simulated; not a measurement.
{"formula": "CrRhBr6", "space_group": "C2", "property": "phonon spectrum", "method": {"name": "harmonic phonons by finite displacements in r²SCAN+U+rVV10", "program": "The DFT code for the forces and phonopy 4.13 for the dynamical matrices, with our own scripts for the force constants, their interpolation and the sums", "known_error": "In our tests of r²SCAN on magnetic insulators, mostly with a U, the highest optical frequency at Γ, without any longitudinal shift, was typically 1% from the measured one and at worst 35% (17 crystals), and the entropy, which lacks the spins' part, up to 22% too low (4). Those tests had phonopy's usual interpolation, and not this one, which hasn't been tested against measurement. It's least sure for the softest sound waves, which it can make too stiff or too soft, and so for the displacements, above all in layers, chains or molecules."}, "notes": ["The force constants are from frozen waves at 6 distinct wavevectors, on a superlattice that is at least 12 Å across.", "The LO–TO splitting is from Born charges and ε∞ found by perturbation theory with PBEsol+U, on the crystal as relaxed in PBEsol+U, with a U of 2.8 eV on Cr, so the longitudinal modes and the highest frequency are less sure than the rest.", "The optical frequencies at Γ are without the shift of the longitudinal modes.", "The sums over the modes are given whether or not the crystal survives to each temperature, and leave out anharmonicity, thermal expansion and the spins' part.", "An instability between the calculated wavevectors could be missed, as could a weak one to a uniform strain.", "The Debye temperature is that of a Debye spectrum with the same mean frequency, and can lie far from the usual one, which rests on the sound waves.", "Wavevectors q are in the reciprocal axes of the conventional cell. After ≡ comes the shortest equivalent one.", "The remaining notes are on the crystal's structure and ground state.", "In our tests on five chlorides and bromides, the gap in r²SCAN with a U was up to 1.5 eV too narrow.", "r²SCAN+U+rVV10 can choose the wrong magnetic order, or give one to a crystal that really has none."], "caution": "Some of these results are doubtful; see the notes after them.", "values": {"has_imaginary_modes": false, "highest_frequency_cm-1": 289, "optical_frequencies_at_gamma_cm-1": [75, 76, 81, 109, 111, 113, 118, 137, 138, 157, 158, 176, 177, 180, 196, 235, 245, 245, 268, 269, 285], "highest_longitudinal_frequency_at_gamma_cm-1": 287, "frequencies_at_zone_boundary_cm-1": {"q = (0, 0, 1/2)": [19, 20, 44, 75, 76, 82, 108, 111, 111, 118, 137, 138, 156, 158, 176, 176, 178, 194, 235, 244, 246, 268, 269, 289], "q = (1, 0, 0) ≡ (0, 1, 0)": [35, 52, 55, 76, 86, 87, 97, 99, 104, 109, 125, 142, 157, 158, 177, 178, 179, 194, 242, 244, 252, 273, 277, 284], "q = (1/2, 1/2, 0)": [39, 52, 55, 78, 87, 87, 97, 100, 102, 110, 123, 138, 159, 159, 178, 178, 179, 194, 241, 244, 251, 271, 274, 283], "q = (1/2, 1/2, 1/2)": [42, 53, 55, 73, 88, 88, 96, 97, 102, 110, 123, 142, 156, 159, 176, 178, 180, 195, 242, 244, 249, 275, 277, 280], "q = (1, 0, 1/2) ≡ (0, 1, 1/2)": [46, 51, 58, 75, 87, 88, 95, 99, 100, 111, 120, 138, 157, 161, 177, 179, 181, 194, 242, 244, 247, 272, 276, 277]}, "dispersion_cm-1": {"(ζ, 0, 0)": {"ζ = 0": [0, 0, 0, 75, 76, 81, 110, 111, 113, 118, 137, 139, 157, 158, 176, 177, 180, 196, 235, 245, 247, 269, 279, 285], "ζ = 1/4*": [21, 30, 46, 76, 78, 82, 99, 103, 116, 123, 130, 134, 157, 159, 177, 178, 180, 195, 237, 245, 248, 269, 279, 283], "ζ = 1/2*": [41, 53, 67, 71, 78, 91, 95, 97, 102, 120, 129, 131, 158, 159, 177, 178, 179, 194, 242, 245, 248, 272, 275, 282], "ζ = 3/4*": [47, 54, 66, 72, 79, 85, 95, 99, 101, 122, 126, 133, 158, 159, 177, 178, 178, 194, 244, 245, 248, 274, 278, 280], "ζ = 1": [35, 52, 55, 76, 86, 87, 97, 99, 104, 109, 125, 142, 157, 158, 177, 178, 179, 194, 242, 244, 252, 273, 277, 284]}, "(0, ζ, 0)": {"ζ = 0": [0, 0, 0, 75, 77, 81, 109, 111, 113, 118, 138, 138, 157, 158, 176, 177, 180, 196, 235, 245, 247, 268, 280, 285], "ζ = 1/4*": [10, 17, 28, 75, 77, 81, 102, 108, 116, 122, 135, 138, 157, 158, 176, 177, 180, 196, 236, 245, 248, 269, 281, 283], "ζ = 1/2*": [22, 31, 53, 75, 78, 81, 95, 104, 118, 122, 127, 139, 156, 158, 176, 177, 180, 195, 238, 246, 250, 271, 280, 282], "ζ = 3/4*": [32, 41, 67, 72, 80, 83, 94, 100, 112, 115, 125, 142, 157, 158, 177, 177, 179, 195, 240, 245, 251, 273, 278, 284], "ζ = 1": [35, 52, 55, 76, 86, 87, 97, 99, 104, 109, 125, 142, 157, 158, 177, 178, 179, 194, 242, 244, 252, 273, 277, 284]}, "(0, 0, ζ)": {"ζ = 0": [0, 0, 0, 75, 76, 82, 109, 111, 113, 118, 137, 138, 157, 158, 176, 177, 180, 196, 235, 245, 245, 268, 269, 287], "ζ = 1/8*": [9, 9, 16, 75, 76, 82, 109, 112, 112, 118, 137, 138, 157, 158, 176, 177, 180, 196, 235, 245, 245, 268, 269, 287], "ζ = 1/4*": [15, 16, 30, 75, 76, 83, 108, 111, 112, 119, 137, 138, 157, 157, 176, 177, 179, 195, 235, 245, 246, 268, 268, 288], "ζ = 3/8*": [18, 19, 40, 75, 76, 83, 108, 111, 112, 118, 137, 138, 156, 158, 176, 177, 178, 194, 235, 245, 246, 268, 269, 289], "ζ = 1/2": [19, 20, 44, 75, 76, 82, 108, 111, 111, 118, 137, 138, 156, 158, 176, 176, 178, 194, 235, 244, 246, 268, 269, 289]}}, "density_of_states": {"bin_width_cm-1": 20, "percent_of_modes": [0, 3, 6, 10, 12, 8, 10, 8, 12, 5, 0, 2, 11, 9, 3]}, "mean_frequency_cm-1": 153, "mean_frequency_by_element_cm-1": {"Cr": 235, "Rh": 196, "Br": 132}, "debye_temperature_of_the_mean_frequency_K": 293, "widest_gap_cm-1": 39, "branch_groups": [{"branches": 12, "range_cm-1": [0, 142], "kinetic_energy_percent": {"Br": 87}}, {"branches": 2, "range_cm-1": [156, 161], "kinetic_energy_percent": {"Br": 100}}, {"branches": 3, "range_cm-1": [176, 181], "kinetic_energy_percent": {"Br": 100}}, {"branches": 1, "range_cm-1": [193, 196], "kinetic_energy_percent": {"Br": 100}}, {"branches": 3, "range_cm-1": [235, 252], "kinetic_energy_percent": {"Rh": 61, "Br": 31}}, {"branches": 3, "range_cm-1": [268, 289], "kinetic_energy_percent": {"Cr": 71, "Br": 22}}], "zero_point_energy_meV_per_atom": 28.4, "vibrational_free_energy_meV_per_atom": {"50 K": 28, "100 K": 23, "200 K": 0, "298 K": -33, "600 K": -178, "1000 K": -429}, "vibrational_entropy_J_per_K_mol_atoms": {"50 K": 5.2, "100 K": 14.0, "200 K": 27.8, "298 K": 36.9, "600 K": 53.9, "1000 K": 66.5}, "isochoric_heat_capacity_J_per_K_mol_atoms": {"50 K": 8.8, "100 K": 16.8, "200 K": 22.2, "298 K": 23.6, "600 K": 24.6, "1000 K": 24.8}, "isochoric_specific_heat_at_298_K_J_per_g_K": 0.298, "mean_on_site_force_constant_N_per_m": {"Cr": 187, "Rh": 272, "Br": 99}, "rms_displacement_along_one_axis_at_298_K_Å": {"Cr": 0.103, "Rh": 0.096, "Br": 0.119}, "rms_displacement_along_one_axis_at_0_K_Å": {"Cr": 0.044, "Rh": 0.036, "Br": 0.046}, "rms_displacement_by_axis_at_298_K_Å": {"Cr": {"a": 0.096, "b": 0.096, "c": 0.113}, "Rh": {"a": 0.09, "b": 0.09, "c": 0.106}, "Br": {"a": 0.115, "b": 0.115, "c": 0.125}}}, "structure": {"cell": {"a": 6.304, "b": 10.911, "c": 6.426, "beta": 108.17}, "sites": [["Cr", "2a", 0, 0, 0], ["Rh", "2a", 0, 0.6668, 0], ["Br", "4c", 0.2237, 0.8322, 0.2357], ["Br", "4c", 0.253, 0.0089, 0.7668], ["Br", "4c", 0.2494, 0.659, 0.767]], "relaxed_in": "r²SCAN+U+rVV10 (U = 1 eV on Cr)", "starting_structure": "a calculated one from the Open Quantum Materials Database"}, "ground_state": {"method": "r²SCAN+U+rVV10", "program": "dft", "energy_above_hull_meV_per_atom": 4, "magnetic_order": "ferromagnetic", "kind_of_order_is_decided_in_this_method": false}, "notes_on_the_results": {"notes": ["For the interpolation, each force constant, apart from the dipoles' part, which is summed by Ewald's method, is shared among its pair's periodic images, with weights that fall as the seventh power of their distance, and the shares are then adjusted to meet Born and Huang's conditions of rotational invariance and zero stress. That leaves the modes at the superlattice's own wavevectors as they were calculated.", "The zone's boundary is listed only where a wave doubles the cell. The softest mode there has 76% of its kinetic energy on Br and 16% on Rh, and moves the atoms mostly along b.", "The displacements are rough, since they rest on long waves that slide layers, chains or molecules past one another.", "The forces are those of its calculated ferromagnetic order at 0 K.", "The dispersion's lines are in the reciprocal axes of the conventional cell, and run from Γ up to the wave that doubles the primitive cell. A point with * is interpolated, which is least sure for the lowest branches, and can make a real mode imaginary, or an imaginary one real. At ζ = 0 the longitudinal modes have their shift for that direction.", "The remaining notes are on the crystal's structure and ground state.", "The magnetic order is undecided, since the lowest states are too close to rank with confidence.", "The gap depends on the order: in r²SCAN+U+rVV10 and on the same k-points, another state, with opposed spins and no net moment, has a gap that is 0.13 eV wider."]}, "run_times": {"this_property": ["r²SCAN+U+rVV10 single point, 116 runs (spin-polarised): from 8 s (8 atoms, 128 k-points) to 2.2 min (16 atoms, 64 k-points) on 16 vCPUs, summing to 59 min.", "PBEsol+U single point (8 atoms, 45 k-points, spin-polarised): 12 s on 4 vCPUs (Intel Xeon).", "PBEsol+U relaxation (8 atoms, 45 k-points, spin-polarised, 8 steps): 40 s on 4 vCPUs (Intel Xeon).", "PBEsol+U relaxation (8 atoms, 192 k-points, spin-polarised, 2 steps): 15 s on 16 vCPUs (Intel Xeon).", "PBEsol+U single point with band energies, 2 runs (8 atoms, 192 k-points, spin-polarised): 21 s (bands at 108 k-points) and 23 s (bands at 66 k-points) on 16 vCPUs (Intel Xeon).", "PBEsol+U single point with band energies (8 atoms, 192 k-points, bands at 17 k-points, spin-polarised): 20 s on 4 vCPUs (Intel Xeon).", "PBEsol+U DFPT permittivity and Born charges with their ground state (8 atoms, 96 k-points, further k-points of its own for the field's response, spin-polarised): 61 s on 16 vCPUs (Intel Xeon).", "phonopy, phonon spectrum and thermal properties from given force constants (8 atoms): 2 s on 4 vCPUs (AMD EPYC).", "phonopy, phonon spectrum and thermal properties from given force constants (8 atoms): 13 s on 1 vCPU (Intel Xeon).", "phonopy, phonon density of states from given force constants (8 atoms): 5 s on 1 vCPU (Intel Xeon).", "phonopy, phonon dispersion from given force constants (8 atoms): 1 s on 1 vCPU (Intel Xeon).", "Together these used 16 vCPU-hours."]}}